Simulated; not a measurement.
{"formula": "Rb2CeCl4F2", "space_group": "C2/m", "property": "effective masses", "method": {"name": "r²SCAN+rVV10 without spin–orbit coupling or phonons, as the bare bands' conductivity masses, averaged over each edge's carriers at 300 K", "program": "The DFT code and BoltzTraP2 26.3.1"}, "notes": ["A carrier's mass is the harmonic mean over directions.", "The distance to the next band is the least at one k-point, among the states within 0.1 eV of the edge.", "A density-of-states mass gives the effective density of states at 300 K, and can lie under the conductivity mass where a band isn't parabolic.", "Values are capped at 50 mₑ. A heavier mass is only rough, and the interpolation's noise can make it far too light.", "Coordinates of k are in the reciprocal axes of the conventional cell.", "The remaining notes are on the crystal's structure and ground state.", "The gap of a halide in r²SCAN+rVV10 is typically 25 to 35% too narrow, by our tests."], "caution": "Some of these results are doubtful; see the notes after them.", "structure": {"cell": {"a": 11.466, "b": 7.486, "c": 5.593, "beta": 100.19}, "sites": [["Rb", "4i", 0.3352, 0, 0.6823], ["Ce", "2a", 0, 0, 0], ["Cl", "8j", 0.1053, 0.2587, 0.7904], ["F", "4i", 0.1437, 0, 0.2879]], "relaxed_in": "r²SCAN+rVV10", "starting_structure": "a calculated one from the Alexandria database"}, "values": {"electron_mass_mₑ": "over 50", "electron_masses_by_direction_mₑ": {"along c": "over 50", "along b": "over 50", "normal to the bc plane": "over 50"}, "electron_density_of_states_mass_mₑ": 45, "effective_density_of_conduction_states_at_300_K_per_cm3": 7.5e+21, "conduction_bottom_at": "zone-boundary point k = (0, 0, 0.5)", "distance_to_the_next_conduction_band_eV": 0.15, "hole_mass_mₑ": 3.0, "hole_masses_by_direction_mₑ": {"at 19° from [101]": 1.3, "along b": 8.9, "at 19° from [10−1]": 9.1}, "hole_density_of_states_mass_mₑ": 4.4, "effective_density_of_valence_states_at_300_K_per_cm3": 2.3e+20, "valence_top_at": "zone-boundary point k = (0, 0, 0.5)", "distance_to_the_next_valence_band_eV": 0.07}, "ground_state": {"method": "r²SCAN+rVV10", "program": "dft", "energy_above_hull_meV_per_atom": 21, "magnetic_order": "none"}, "notes_on_the_results": {"notes": ["Electrons, whose edge lies at the zone-boundary point k = (0, 0, 0.5): 1500 mₑ along c, 19000 along b and 52000 normal to the bc plane, with a harmonic mean of 4200. Their density-of-states mass, with all bands and valleys, is 44.5 mₑ. At the edge's own wavevector, the next band lies 0.20 eV higher. Among the states within 0.1 eV of the edge, that vertical distance falls to about 0.15 eV.", "The gap of these bands, 1.87 eV, is well under HSE06's with spin–orbit coupling, 3.19, so their edges may be other states than the real ones, or have other shapes.", "The conduction band may be cerium's 4f, which r²SCAN misplaces."], "on_the_method": {"known_error": "We have no test on bands as narrow as its electrons' and holes', whose masses depend strongly on the functional, and whose real carriers often hop as small polarons."}}, "run_times": {"this_property": ["r²SCAN+rVV10 single point with band energies, 5 runs (9 atoms, 45 k-points): from 4 s (bands at 67 k-points) to 19 s (bands at 320 k-points) on 16 vCPUs, summing to 52 s.", "BoltzTraP2, band interpolation and Boltzmann transport (9 atoms, 10 bands, 593 irreducible k-points): 8 s on 4 vCPUs (Intel Xeon).", "Together these used 14 vCPU-minutes."]}}